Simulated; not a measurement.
{"formula": "Zr4GeTe5", "space_group": "C2/m", "property": "orbital make-up of the electronic states", "method": {"name": "r²SCAN+rVV10, with Löwdin's projections of the states", "program": "our DFT code", "known_error": "In our tests on 61 crystals, our DFT code and VASP agreed within 0.05 eV on a centre and 1 point on a share nine times in ten, but another choice of orbitals often changes a share by 10 to 60% of itself, and typically moves a centre by 0.1 eV, or by 0.3 for an early metal's d and 0.7 for a metal's p."}, "notes": ["Our DFT code projects the states on free atoms' orbitals, made orthogonal by Löwdin's method, and our own script averages over energy, so counts and shares are approximate.", "A shell's centre is the mean energy of the middle 80% of its filled states, over all its element's atoms, and its marks are the means around their 10% and 90% points. Its count includes its share of the bonds, so a formally empty shell has one too.", "Energies are from the Fermi level, and states are counted down to −17 eV. A shell may have gaps between its marks, so its centre is a mean and needn't be a level. Weight in a distant band can pull a mark far out, and the centre too.", "Densities of states are of both spins, and are converged to about 5%, except beside narrow peaks and in dips. Those at the Fermi level are averaged over about 0.1 eV, so beside a steep edge they take in its tail.", "The rest of the states lies in shells that aren't named, such as most elements' outer s, or in no orbital, as between the atoms. Most metals' empty p shells aren't projected on, so their neighbours' counts and shares take in part of that weight.", "These states are calculated without spin–orbit coupling, which would split Te 5p."], "structure": {"cell": {"a": 17.497, "b": 3.933, "c": 8.132, "beta": 101.98}, "sites": [["Zr", "4i", 0.157, 0, 0.0727], ["Zr", "4i", 0.5004, 0, 0.228], ["Ge", "2a", 0, 0, 0], ["Te", "2c", 0, 0, 0.5], ["Te", "4i", 0.33, 0, 0.1872], ["Te", "4i", 0.3329, 0, 0.6638]], "relaxed_in": "r²SCAN+rVV10", "starting_structure": "a calculated one from the Alexandria database"}, "values": {"filled_shells": {"Zr 4d": {"electrons_per_atom": 3.0, "centre_eV": -2.74, "lower_mark_eV": null, "upper_mark_eV": -0.6}, "Ge 4s": {"electrons_per_atom": 1.4, "centre_eV": -9.1, "lower_mark_eV": -9.3, "upper_mark_eV": -7.7}, "Ge 4p": {"electrons_per_atom": 3.1, "centre_eV": -2.86, "lower_mark_eV": -4.6, "upper_mark_eV": -1.7}, "Te 5s": {"electrons_per_atom": 1.8, "centre_eV": -11.38, "lower_mark_eV": -12.1, "upper_mark_eV": -9.0}, "Te 5p": {"electrons_per_atom": 4.4, "centre_eV": -2.99, "lower_mark_eV": -4.7, "upper_mark_eV": -1.2}}, "states_at_the_fermi_level_per_eV_per_atom": 0.4, "mean_states_per_eV_per_atom_in_ranges_from_the_fermi_level": {"−1.5 to 0 eV": 0.39, "−0.3 to 0 eV": 0.35, "0 to 0.3 eV": 0.43, "0 to 1.5 eV": 0.55}, "shares_at_the_fermi_level_percent": {"Zr 4d": 72, "Te 5p": 22, "Ge 4p": 2, "the rest": 4}, "states_at_the_fermi_level_per_eV_per_atom_of_its_element": {"Zr 4d": 0.72, "Ge 4s": 0.006, "Ge 4p": 0.072, "Te 5s": 0.003, "Te 5p": 0.18}}, "ground_state": {"method": "r²SCAN+rVV10", "program": "our DFT code", "energy_above_hull_meV_per_atom": 30, "magnetic_order": "none"}, "notes_on_the_results": {"notes": ["Part of Zr 4d lies far down, among the s bands, which pull its lower mark down to −7.1 eV, so that isn't given as a value.", "Within 1.5 eV of the Fermi level the density of states, per eV and atom and averaged over about 0.1 eV, is highest (1.20) at the upper end of that range. Within 1.5 eV of the Fermi level it is lowest (0.29) at −0.55 eV."]}, "run_times": {"this_property": ["Our DFT code, r²SCAN+rVV10 single point with density of states (10 atoms, 405 k-points, 2,601-point k-mesh for the density of states): 94 s on 16 vCPUs (AMD EPYC)."]}}